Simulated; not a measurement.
{"formula": "VRuIr", "space_group": "Cmcm", "property": "magnetic ground state among collinear orders", "method": {"name": "r²SCAN", "program": "dft", "known_error": "On metals of V to Ni other than oxides and halides in our tests, it told rightly whether a magnet has a net moment or is an antiferromagnet in 82 of 96, made strong magnets' net moments 14% too large on average, and gave moments to 13 of 22 that have no magnetic order. Its competing phases and elements may have used any of our builds. Put on one zero, their energies agreed within 0.13 meV per atom in nine of ten, but about one magnetic run in fifty ended in another state."}, "notes": ["The values leave out spin–orbit coupling."], "structure": {"cell": {"a": 2.718, "b": 13.996, "c": 4.292}, "sites": [["V", "4c", 0, 0.1076, 0.25], ["Ru", "4c", 0, 0.7749, 0.25], ["Ir", "4c", 0, 0.4394, 0.25]], "relaxed_in": "r²SCAN", "starting_structure": "a calculated one from the Alexandria database"}, "values": {"magnetic_order": "none", "kind_of_order_is_decided_in_this_method": true, "net_moment_μB_per_formula_unit": 0.0}, "ground_state": {"method": "r²SCAN", "program": "dft", "energy_above_hull_meV_per_atom": 96}, "notes_on_the_results": {"notes": ["No lower state came from starting with parallel or opposed spins."]}}